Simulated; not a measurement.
{"formula": "Li2Pt3B", "space_group": "P4_332", "property": "sound speeds, the Debye temperature, and rough estimates of the thermal conductivity", "method": {"name": "Christoffel's equation for sound, starting from the crystal as relaxed in PBE+D3", "program": "dft", "in_general": "The elastic constants, from strained cells in the ground state's own method, give the speeds and the Debye temperature. Cahill's model gives the conductivity of a glass, and Slack's formula a rough one for the crystal, with no scattering calculated and the anharmonicity guessed from Poisson's ratio. In our test on 51 measured crystals, with r²SCAN's elastic constants, Slack's was typically off by a factor of 2.6, either way. The ground state's own program gives the stresses. Our own scripts fit the elastic constants to them, and apply the published formulas."}, "caution": "Some of these results are doubtful; see the notes after them.", "values": {"longitudinal_sound_speed_of_a_polycrystal_in_km/s": null, "shear_sound_speed_of_a_polycrystal_in_km/s": null, "Debye_mean_of_the_sound_speeds_in_km/s": null, "highest_sound_speed_in_any_direction_in_km/s": null, "lowest_sound_speed_in_any_direction_in_km/s": null, "acoustic_impedance_of_a_polycrystal_in_MRayl": null, "Debye_temperature_from_the_elastic_constants_in_K": null, "least_lattice_thermal_conductivity_at_300_K_by_Cahill's_model_in_W/(m_K)": null, "lattice_thermal_conductivity_at_300_K_by_Slack's_formula_in_W/(m_K)": null}, "structure": {"cell": {"a": 6.745}, "sites": [["Li", "8c", 0.4454, 0.4454, 0.4454], ["Pt", "12d", 0.125, 0.6897, 0.5603], ["B", "4a", 0.125, 0.125, 0.125]], "relaxed_in": "PBE+D3", "starting_structure": "a measured one from the Crystallography Open Database"}, "notes_on_the_results": {"notes": ["Sound, from the elastic constants by the DFT code's PBE+D3: there are no speeds to give.", "Stiffness: a strain of about 2% moves atoms by up to 0.19 Å, which gains up to 9 meV per atom, so the crystal is unstable or nearly so, and there are no reliable elastic constants.", "A linear fit to the stresses all the same gives, in GPa, C₁₁ = 212, C₁₂ = 147, C₄₄ = 63.9 (atoms relaxed under strains of about 2%). Hill's mean of those gives a bulk modulus of 169 GPa and a shear modulus of 48.8 GPa. These numbers may be far off, and don't count as results."]}, "run_times": {"this_calculation": ["PBE+D3 relaxation in a fixed cell for the elastic constants, 2 runs (24 atoms, 10×10×10 k-mesh, 13 steps): 10 to 18 min each on 16 vCPUs.", "PBE+D3 single point for the elastic constants (24 atoms, 10×10×10 k-mesh): 23 s on 16 vCPUs (Intel Xeon).", "Together these used 7.6 vCPU-hours."]}}